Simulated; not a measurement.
{"formula": "Ba3NiSb2O9", "space_group": "P6_3/mmc", "property": "phonon spectrum", "method": {"name": "harmonic phonons by finite displacements in r²SCAN+U", "program": "The DFT code for the forces and phonopy 4.13 for the interpolation, with our own scripts for the force constants and sums", "known_error": "In our tests of r²SCAN on magnetic insulators, mostly with a U, the highest optical frequency at Γ, without any longitudinal shift, was typically 1% from the measured one and at worst 35% (17 crystals), and the entropy, which lacks the spins' part, up to 22% too low (4)."}, "notes": ["The force constants are from frozen waves at 6 distinct wavevectors, on a superlattice that is at least 11 Å across.", "Its magnetic state has less symmetry than its space group, as has any distortion that comes with it, which can split modes, and where it makes two kinds of one named point, the softer is listed.", "The LO–TO splitting is from Born charges and ε∞ found by perturbation theory with PBEsol+U, on the crystal as relaxed in PBEsol+U, with a U of 6.2 eV on Ni, so the longitudinal modes and the highest frequency are less sure than the rest.", "The sums over the modes are given whether or not the crystal survives to each temperature, and leave out anharmonicity, thermal expansion and the spins' part.", "An instability between the calculated wavevectors could be missed, as could a weak one to a uniform strain.", "The Debye temperature is that of a Debye spectrum with the same mean frequency, and can lie far from the usual one, which rests on the sound waves.", "The dispersion's lines are in the reciprocal axes of the conventional cell, and run from Γ up to the wave that doubles the primitive cell. A point with * is interpolated, which is least sure for the lowest branches, and can make a real mode imaginary. At ζ = 0 the longitudinal modes have their shift for that direction. The moments make some equivalent directions unlike. Each line is only one of those, and its indices don't say which.", "The values leave out spin–orbit coupling.", "The remaining notes are on the crystal's structure and ground state.", "In our tests on oxides of divalent Mn or Ni, the gap in r²SCAN with a U was mostly too narrow, by up to 1.8 eV.", "r²SCAN+U can choose the wrong magnetic order, or give one to a crystal that really has none."], "caution": "The crystal's structure or ground state is in some doubt; see the notes after the results.", "structure": {"cell": {"a": 5.85, "c": 14.449}, "sites": [["Ba", "2b", 0, 0, 0.25], ["Ba", "4f", "1/3", "2/3", 0.0876], ["Ni", "2a", 0, 0, 0], ["Sb", "4f", "1/3", "2/3", 0.6513], ["O", "6h", 0.5183, 0.0366, 0.25], ["O", "12k", 0.1689, 0.3378, 0.5838]], "relaxed_in": "r²SCAN+U (U = 2.4 eV on Ni)", "starting_structure": "a calculated one from the Materials Project"}, "values": {"has_imaginary_modes": false, "highest_frequency_cm-1": 761, "optical_frequencies_at_gamma_cm-1": [48, 49, 53, 54, 55, 55, 64, 84, 94, 94, 95, 100, 101, 106, 106, 107, 107, 110, 110, 118, 118, 120, 121, 121, 123, 123, 136, 145, 166, 167, 179, 185, 192, 193, 206, 206, 206, 207, 212, 213, 223, 232, 233, 233, 239, 269, 269, 277, 277, 282, 286, 302, 304, 304, 311, 311, 356, 381, 386, 386, 388, 388, 395, 416, 416, 417, 417, 491, 491, 492, 492, 505, 584, 615, 616, 634, 634, 635, 636, 656, 656, 657, 657, 707, 743, 756, 761], "frequencies_at_zone_boundary_cm-1": {"A": [30, 30, 30, 30, 57, 57, 58, 58, 65, 65, 87, 87, 88, 88, 97, 97, 107, 107, 107, 107, 110, 110, 110, 110, 124, 124, 124, 124, 134, 134, 164, 164, 177, 177, 178, 178, 207, 207, 208, 208, 213, 213, 225, 225, 225, 225, 236, 236, 272, 272, 272, 272, 293, 293, 308, 308, 308, 308, 364, 364, 387, 387, 387, 387, 391, 391, 417, 417, 417, 417, 491, 491, 491, 491, 584, 584, 616, 616, 634, 634, 635, 635, 656, 656, 656, 656, 740, 740, 759, 759], "M": [65, 72, 74, 74, 78, 78, 79, 81, 85, 87, 89, 90, 97, 98, 99, 106, 107, 120, 120, 120, 121, 126, 133, 139, 141, 148, 151, 154, 162, 168, 168, 171, 178, 192, 195, 198, 201, 202, 209, 218, 230, 233, 237, 240, 242, 248, 252, 254, 263, 265, 267, 269, 269, 283, 287, 302, 316, 324, 331, 342, 365, 368, 393, 395, 418, 421, 446, 449, 449, 452, 483, 487, 488, 497, 540, 543, 602, 602, 635, 636, 657, 658, 661, 664, 692, 707, 714, 729, 753, 760], "L": [71, 71, 73, 73, 76, 76, 80, 80, 87, 87, 89, 89, 95, 95, 105, 105, 111, 111, 112, 112, 132, 132, 136, 136, 153, 153, 156, 156, 159, 159, 169, 169, 177, 177, 197, 197, 204, 204, 216, 216, 233, 233, 234, 234, 245, 245, 254, 254, 260, 260, 268, 268, 287, 287, 295, 295, 303, 303, 352, 352, 360, 360, 394, 394, 420, 420, 449, 449, 450, 450, 488, 488, 490, 490, 542, 542, 602, 602, 635, 635, 657, 657, 663, 663, 697, 697, 724, 724, 757, 757]}, "dispersion_cm-1": {"(ζ, 0, 0)": {"ζ = 0": [0, 0, 0, 48, 49, 53, 54, 55, 55, 64, 84, 94, 94, 95, 100, 101, 106, 106, 107, 109, 110, 110, 118, 118, 120, 121, 121, 123, 136, 145, 153, 166, 167, 179, 185, 193, 194, 206, 206, 206, 207, 213, 223, 232, 233, 233, 239, 241, 269, 269, 277, 282, 286, 300, 302, 304, 305, 311, 311, 356, 381, 386, 386, 388, 395, 416, 416, 417, 417, 431, 491, 491, 492, 504, 505, 584, 615, 616, 634, 634, 635, 636, 656, 657, 657, 707, 718, 743, 756, 761], "ζ = 1/4*": [42, 48, 62, 68, 73, 75, 76, 78, 80, 86, 87, 99, 99, 102, 102, 102, 104, 107, 107, 110, 111, 118, 125, 127, 127, 129, 144, 145, 146, 150, 156, 161, 181, 185, 191, 194, 204, 205, 211, 211, 211, 219, 230, 234, 235, 238, 247, 253, 261, 273, 274, 274, 279, 283, 298, 308, 312, 318, 320, 351, 354, 375, 389, 391, 416, 420, 428, 433, 436, 440, 489, 490, 495, 515, 522, 535, 610, 611, 634, 636, 647, 649, 656, 658, 686, 703, 720, 731, 755, 761], "ζ = 1/2": [65, 72, 74, 74, 78, 78, 79, 81, 85, 87, 89, 90, 97, 98, 99, 106, 107, 120, 120, 120, 121, 126, 133, 139, 141, 148, 151, 154, 162, 168, 168, 171, 178, 192, 195, 198, 201, 202, 209, 218, 230, 233, 237, 240, 242, 248, 252, 254, 263, 265, 267, 269, 269, 283, 287, 302, 316, 324, 331, 342, 365, 368, 393, 395, 418, 421, 446, 449, 449, 452, 483, 487, 488, 497, 540, 543, 602, 602, 635, 636, 657, 658, 661, 664, 692, 707, 714, 729, 753, 760]}, "(ζ, ζ, 0)": {"ζ = 0": [0, 0, 0, 48, 49, 53, 54, 55, 55, 64, 84, 94, 94, 95, 100, 101, 106, 106, 107, 109, 110, 110, 118, 118, 120, 121, 121, 123, 136, 145, 153, 166, 167, 179, 185, 193, 194, 206, 206, 206, 207, 213, 223, 232, 233, 233, 239, 241, 269, 269, 277, 282, 286, 300, 302, 304, 305, 311, 311, 356, 381, 386, 386, 388, 395, 416, 416, 417, 417, 431, 491, 491, 492, 504, 505, 584, 615, 616, 634, 634, 635, 636, 656, 657, 657, 707, 718, 743, 756, 761], "ζ = 1/3*": [71, 71, 75, 79, 79, 81, 82, 85, 85, 85, 94, 94, 102, 102, 102, 102, 119, 119, 126, 126, 132, 134, 143, 143, 151, 151, 153, 153, 157, 162, 164, 172, 172, 172, 190, 191, 211, 212, 223, 223, 235, 236, 236, 236, 240, 241, 254, 254, 264, 270, 270, 270, 274, 274, 297, 307, 317, 317, 332, 332, 360, 360, 407, 407, 422, 428, 445, 446, 450, 450, 485, 485, 485, 487, 545, 545, 599, 599, 648, 648, 648, 648, 661, 662, 702, 702, 723, 723, 751, 757], "ζ = 1/2": [65, 72, 74, 74, 78, 78, 79, 81, 85, 87, 89, 90, 97, 98, 99, 106, 107, 120, 120, 120, 121, 126, 133, 139, 141, 148, 151, 154, 162, 168, 168, 171, 178, 192, 195, 198, 201, 202, 209, 218, 230, 233, 237, 240, 242, 248, 252, 254, 263, 265, 267, 269, 269, 283, 287, 302, 316, 324, 331, 342, 365, 368, 393, 395, 418, 421, 446, 449, 449, 452, 483, 487, 488, 497, 540, 543, 602, 602, 635, 636, 657, 658, 661, 664, 692, 707, 714, 729, 753, 760]}, "(0, 0, ζ)": {"ζ = 0": [0, 0, 0, 48, 49, 53, 54, 55, 55, 64, 84, 94, 94, 95, 101, 106, 106, 107, 107, 110, 110, 118, 118, 120, 121, 121, 123, 123, 130, 136, 145, 166, 167, 179, 185, 192, 193, 206, 206, 206, 207, 212, 213, 232, 233, 233, 236, 239, 269, 269, 277, 277, 282, 302, 304, 305, 311, 311, 356, 373, 381, 386, 386, 388, 388, 395, 416, 416, 417, 417, 491, 491, 492, 492, 577, 584, 615, 616, 634, 634, 635, 636, 655, 656, 657, 657, 735, 743, 756, 761], "ζ = 1/4*": [14, 14, 34, 44, 44, 51, 52, 59, 59, 71, 85, 88, 92, 95, 100, 106, 106, 107, 109, 109, 109, 109, 113, 114, 123, 123, 123, 123, 131, 140, 149, 170, 170, 175, 187, 187, 195, 206, 207, 207, 207, 217, 217, 229, 231, 231, 234, 239, 269, 270, 275, 275, 286, 299, 305, 306, 310, 310, 359, 370, 385, 387, 387, 388, 388, 394, 416, 416, 417, 417, 491, 491, 491, 492, 580, 585, 615, 616, 634, 634, 635, 636, 656, 656, 657, 657, 737, 743, 757, 761], "ζ = 1/2": [30, 30, 30, 30, 57, 57, 58, 58, 65, 65, 87, 87, 88, 88, 97, 97, 107, 107, 107, 107, 110, 110, 110, 110, 124, 124, 124, 124, 134, 134, 164, 164, 177, 177, 178, 178, 207, 207, 208, 208, 213, 213, 225, 225, 225, 225, 236, 236, 272, 272, 272, 272, 293, 293, 308, 308, 308, 308, 364, 364, 387, 387, 387, 387, 391, 391, 417, 417, 417, 417, 491, 491, 491, 491, 584, 584, 616, 616, 634, 634, 635, 635, 656, 656, 656, 656, 740, 740, 759, 759]}}, "density_of_states": {"bin_width_cm-1": 40, "percent_of_modes": [0, 8, 15, 11, 6, 10, 8, 6, 3, 3, 4, 3, 4, 2, 0, 4, 5, 2, 4, 0]}, "mean_frequency_cm-1": 301, "mean_frequency_by_element_cm-1": {"Ba": 99, "Ni": 201, "Sb": 243, "O": 393}, "debye_temperature_of_the_mean_frequency_K": 578, "widest_gap_cm-1": 31, "branch_groups": [{"branches": 70, "range_cm-1": [0, 452], "kinetic_energy_percent": {"O": 51, "Ba": 26, "Sb": 15}}, {"branches": 6, "range_cm-1": [483, 585], "kinetic_energy_percent": {"O": 92}}, {"branches": 2, "range_cm-1": [599, 616], "kinetic_energy_percent": {"O": 98}}, {"branches": 8, "range_cm-1": [634, 707], "kinetic_energy_percent": {"O": 93}}, {"branches": 2, "range_cm-1": [714, 743], "kinetic_energy_percent": {"O": 94}}, {"branches": 2, "range_cm-1": [751, 761], "kinetic_energy_percent": {"O": 94}}], "zero_point_energy_meV_per_atom": 56.1, "vibrational_free_energy_meV_per_atom": {"50 K": 56, "100 K": 53, "200 K": 40, "298 K": 19, "600 K": -84, "1000 K": -277}, "vibrational_entropy_J_per_K_mol_atoms": {"50 K": 2.2, "100 K": 7.4, "200 K": 17.0, "298 K": 24.5, "600 K": 40.0, "1000 K": 52.2}, "isochoric_heat_capacity_J_per_K_mol_atoms": {"50 K": 4.7, "100 K": 10.5, "200 K": 17.1, "298 K": 20.3, "600 K": 23.5, "1000 K": 24.4}, "isochoric_specific_heat_at_298_K_J_per_g_K": 0.354, "mean_on_site_force_constant_N_per_m": {"Ba": 93, "Ni": 151, "Sb": 614, "O": 182}, "rms_displacement_along_one_axis_at_298_K_Å": {"Ba": 0.085, "Ni": 0.069, "Sb": 0.06, "O": 0.097}, "rms_displacement_along_one_axis_at_0_K_Å": {"Ba": 0.037, "Ni": 0.04, "Sb": 0.029, "O": 0.061}, "rms_displacement_by_axis_at_298_K_Å": {"Ba": {"c": 0.091, "perpendicular to c": 0.081}, "Ni": {"c": 0.068, "perpendicular to c": 0.07}, "Sb": {"c": 0.057, "perpendicular to c": 0.061}, "O": {"c": 0.097, "perpendicular to c": 0.098}}}, "ground_state": {"method": "r²SCAN+U", "program": "dft", "energy_above_hull_meV_per_atom": 0, "magnetic_order": "antiferromagnetic"}, "notes_on_the_results": {"notes": ["The optical frequencies at Γ are without the shift of the longitudinal modes, which takes none above the highest.", "The zone's boundary is listed only where a wave doubles the cell. The softest mode there has 49% of its kinetic energy on Ba, 26% on Sb and 17% on O, and moves the atoms mostly perpendicular to c.", "The forces are those of its calculated antiferromagnetic order at 0 K.", "The remaining notes are on the crystal's structure and ground state.", "A non-collinear magnetic order, of which none was calculated, is likely to be lower."]}, "run_times": {"this_property": ["r²SCAN+U single point, 123 runs (spin-polarised): from 67 s (60 atoms, 32 k-points) to 5.0 min (120 atoms, 16 k-points) on 16 vCPUs (AMD EPYC), summing to 5.5 h.", "PBEsol+U single point, 2 runs (60 atoms, spin-polarised): 19 s (12 k-points) and 31 s (48 k-points) on 16 vCPUs (AMD EPYC).", "PBEsol+U relaxation (60 atoms, 12 k-points, spin-polarised, 6 steps): 34 s on 16 vCPUs (AMD EPYC).", "PBEsol+U single point with band energies, 2 runs (60 atoms, 48 k-points, spin-polarised): 59 s (bands at 14 k-points) and 80 s (bands at 39 k-points) on 16 vCPUs (AMD EPYC).", "PBEsol+U DFPT permittivity and Born charges with their ground state (60 atoms, 24 k-points, 128-point k-mesh for the field's response in a reduced basis, spin-polarised): 22 min on 32 vCPUs (AMD EPYC).", "phonopy, phonon spectrum and thermal properties from given force constants (30 atoms): 10 s on 4 vCPUs (AMD EPYC).", "phonopy, phonon density of states from given force constants (30 atoms): 5 s on 4 vCPUs (AMD EPYC).", "phonopy, phonon dispersion from given force constants (30 atoms): 3 s on 4 vCPUs (AMD EPYC).", "Together these used 101 vCPU-hours."]}}